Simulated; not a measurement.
{"formula": "Cs2PtTeO6", "space_group": "P-3m1", "property": "relaxed structure and formation energy", "method": {"name": "r²SCAN", "program": "dft", "known_error": "On oxides and halides in our tests, it missed measured formation enthalpies by 0.07 eV per atom and volumes by 1% on average. Its competing phases and elements may have used any of our builds. Put on one zero, their energies agreed within 0.13 meV per atom in nine of ten, but about one magnetic run in fifty ended in another state."}, "notes": ["A learned potential took the relaxation's first steps, and DFT finished it. No distortion of lower symmetry was looked for, except any that an order of spins or orbitals brings, so the crystal may be unstable against one.", "The values with spin–orbit coupling rest on a further run, with no atom moved. All the others leave it out.", "The hull is built from a list of measured and predicted phases of these elements, in the same method. Most of those were relaxed by a learned potential and then loosely by DFT, which in a few left the potential's cell as it was.", "In our tests the cohesive energies of 22 transition metals missed by 0.4 eV per atom on average, and a compound carries its elements' errors in proportion.", "The formation energy is relative to bcc Cs, fcc Pt, trigonal Te and O₂ molecules.", "Our list of phases has no other structure of this formula, so none was compared.", "In our tests on compounds of Rh, Ir, Pd, Pt or Au with oxygen or a halogen, the gap in r²SCAN was typically 30 to 50% narrower than HSE06's, which may itself be too wide.", "With spin–orbit coupling a gap in r²SCAN is usually too narrow, so it needn't be nearer the real one than the gap without."], "values": {"formation_energy_eV_per_atom": -1.287, "energy_above_hull_meV_per_atom": 0, "cohesive_energy_eV_per_atom": 3.92, "band_gap_eV": 3.2, "gap_is_direct": false, "least_direct_gap_eV": 3.4, "density_g_per_cm3": 5.84, "volume_Å3_per_atom": 19.48, "magnetic_order": "none", "formation_energy_with_spin_orbit_eV_per_atom": -1.286, "band_gap_with_spin_orbit_eV": 3.02, "least_direct_gap_with_spin_orbit_eV": 3.22, "dimensions_of_bonding": 3, "is_polar": false, "nearest_neighbours_Å": {"Te–O": 1.96, "Pt–O": 2.04, "Cs–O": 3.26}, "neighbours": {"Cs": "12 O (6 at 3.26, 3 at 3.36 and 3 at 3.69 Å) [distorted CsO₁₂ anticuboctahedron]", "Pt": "6 O at 2.04 Å [PtO₆ octahedron, angles 77 to 103°]", "Te": "6 O at 1.96 Å [TeO₆ octahedron, angles 81 to 99°]", "O": "1 Te at 1.96 Å, 1 Pt at 2.04 Å (Te–O–Pt 86°) and 4 Cs (2 at 3.26, 1 at 3.36 and 1 at 3.69 Å)"}, "shortest_distances_of_other_pairs_Å": {"Cs–Pt": 3.87, "Cs–Te": 4.06}, "lowest_mixture_of_other_formulas": [{"formula": "Cs2TeO4", "space_group": "Pnma", "share_of_atoms": 0.7, "formation_energy_eV_per_atom": -1.53, "structure_is_from": "the Materials Project"}, {"formula": "PtO2", "space_group": "Pnnm", "share_of_atoms": 0.3, "formation_energy_eV_per_atom": -0.625, "structure_is_from": "the Materials Project"}], "energy_above_that_mixture_meV_per_atom": -28}, "structure": {"cell": {"a": 6.434, "c": 5.432}, "sites": [["Cs", "2d", "1/3", "2/3", 0.1992], ["Pt", "1a", 0, 0, 0], ["Te", "1b", 0, 0, 0.5], ["O", "6i", 0.1315, 0.8685, 0.7385]], "relaxed_in": "r²SCAN", "before_relaxation": {"source": "a guess, made by putting other elements into another crystal's structure, and relaxing or resizing it with learned potentials", "space_group": "P-3m1", "cell": {"a": 6.466, "c": 5.422}, "sites": [["Cs", "2d", "1/3", "2/3", 0.2093], ["Pt", "1a", 0, 0, 0], ["Te", "1b", 0, 0, 0.5], ["O", "6i", 0.1315, 0.8685, 0.7388]]}}, "notes_on_the_results": {"notes": ["Through its 6 O, Pt shares faces with 2 Te. Through its 6 O, Te shares faces with 2 Pt. That count leaves out Cs.", "The relaxed crystal is itself among the listed phases, one built by analogy with a form of Cs₂PdTeO₆.", "No moments survive from a start with parallel spins.", "The band gap is indirect, from Γ to L. The least direct gap lies at a point near k = (0, 0.45, 0.29). Here k is in the reciprocal axes of the conventional cell."]}, "run_times": {"relaxation_and_ground_state": ["The learned potential PET-MAD, first guess at the structure, which DFT may not use (10 atoms): 11 s on 4 vCPUs (Intel Xeon).", "r²SCAN single point, 3 runs (10 atoms): from 7 s (243 k-points) to 12 s (60 k-points, spin-polarised) on 4 vCPUs, summing to 26 s.", "r²SCAN relaxation (10 atoms, 60 k-points, 6 steps): 13 s on 4 vCPUs (Intel Xeon).", "r²SCAN single point with band energies, 3 runs (10 atoms, 60 k-points): from 7 s (bands at 28 k-points) to 11 s (bands at 52 k-points) on 4 vCPUs (AMD EPYC), summing to 25 s.", "r²SCAN+SOC single point with band energies (10 atoms, 36 k-points, bands at 10 k-points): 10 s on 4 vCPUs (AMD EPYC).", "r²SCAN+SOC single point with band energies (10 atoms, 36 k-points, with a search for the band edges over many further k-points): 8 s on 16 vCPUs (AMD EPYC).", "Together these used 7.8 vCPU-minutes."]}}